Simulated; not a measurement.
{"series": "Guests put into the same voids of amorphous W₅₀Si₂₀N₃₀, in which only the guest changes", "guest": "P", "host": "amorphous W₅₀Si₂₀N₃₀", "what": "One extra P atom, put in turn into each cell's roomiest void and the roomiest that lies 4.5 Å or more from that, and the lowest way that was found out of the place in which it comes to rest. That can be the site of a host atom, which it has pushed away. These are single hops, often uphill or with neighbours moving too, and not a path across the film.", "method": "Plane-wave PAW DFT in our DFT code, in neutral cells at the host's own lattice, with a Gaussian smearing of 0.1 eV and no vibrational terms. r²SCAN relaxed the atoms to about 0.025 eV/Å, and ran climbing-image elastic bands to 0.06, at the one k-point (¼, ¼, ¼) and without the program's default test that a top has only one unstable direction. Its energies are single points with a search for lower electronic states, on a shifted 2×2×2 mesh, with a smooth cutoff centred on 510 eV, and are extrapolated to no smearing. PBEsol and RPBE have the same structures, scaled to the host's volume in that functional, with no relaxation or search of their own, so a very low barrier can come out negative. They start from r²SCAN's state, or for a foreign guest from V to Ni afresh, with a moment on it.", "search": "The learned potential PET-MAD-S 1.6 let the guest fall, up to six times, to any lower state that it found within 2 Å or behind a barrier under 0.3 eV. It then pulled it in up to 16 directions until it rested in a well 2 Å or more away, and relaxed up to six of those paths. r²SCAN ran up to four of the lowest. From r²SCAN's start, another learned potential then made bands to up to 32 points around the guest, and r²SCAN ran up to three of the lowest. Where r²SCAN met a lower start, both searches proposed again from there, for up to six rounds in all. r²SCAN's lowest band from the last start that moves the guest 1.8 Å or more is given, with any that ends in a well preferred. In 1 of the voids a like guest's result pointed to a much lower path or site, so its path, or its whole structure with this guest in its place, was tried too, with more rounds from any lower start. ", "definitions": "The solution energy is the cell's with the guest, less the host's and that of an atom of the guest's element. Where the host relaxed to a lower state once the guest was taken out, that state is the reference (host_settled_by_eV). The barrier is the path's top over its start, and the top over the element is the sum of those two. Any settling of the glass along the path counts in its top and end. An element's reference is its crystal, relaxed in each functional: black P, which swells by over 30% in RPBE. A rate is (kT/h) exp(−barrier/kT), with that prefactor assumed, for a guest that is already at the start. It ignores the hop back, and so is no rate of diffusion. Neighbours lie within 0.45 Å of the sum of the two covalent radii. Charges and volumes are Bader's, and are null where the program warned of unstable basins at or beside the guest, and for Be, whose charges proved erratic. Moments are Hirshfeld's, and in a host that is otherwise no magnet a small one on the cell alone may be an artefact. atoms_near lists those within 3.6 Å of the guest, by their x, y and z from it in Å. band is at the one k-point, and gives each image's distance of the guest from its start in Å, and its energy in eV. Of the other bands, an unfinished one was usually stopped as too high, so its top is no saddle, and one to no well ends under 0.05 eV below its top. band's_warnings are the program's own codes. estimated_change_at_a_relaxed_volume_eV comes from the pressures and the bulk modulus, and isn't included in any value.", "lab_check": "This missed its check. It rests on three loose measurements of Cu's activation energy, with a mark of 25% on average. The last probably includes the energy of solution, and our mean top over the element is 58% under it. We found no value that we could use for amorphous Ta–N, Ta–Si–N, Ti–Si–N, W–N or a carbide. In 32 scored cases in metallic glasses the same barrier was on average 53% off, and too low in all. So these single hops' barriers and rates shouldn't be taken for those of long-range diffusion. No solution energy was checked.", "known_errors": "Sites differ, so in nitrides and carbides a case's mean solution energy has a standard error of about 0.24 eV (34% of its typical size), and its mean barrier one of 0.23 eV (18%). In other hosts those are 0.16 eV (26%) and 0.18 eV (16%). A missed path leaves a barrier too high, and a missed site leaves a solution energy too high and usually its barrier too low. A settling of the glass that no run exposed counts as binding, and leaves a solution energy too low. The later rounds of the search lowered the first round's top by over 0.1 eV in 161 of 791 voids. In 5% of hops the motion across the top is chiefly the host's, so the barrier of the guest's own step may differ. In 15 cases, a search twice as hard from another seed moved 90 solution energies by a mean of 0.24 eV (31% of their mean size): 22 down and 14 up by over 0.1 eV, and at worst by 2.0. It moved 88 barriers by a mean of 0.29 eV (22% of their mean size): 22 down and 24 up by over 0.1 eV, and at worst by 2.5. It moved those 15 cases' mean barriers by a mean of 0.16 eV (12% of their mean size). Going from the one k-point to the mesh moved 1309 barriers of voids and vacancies by a mean of 0.05 eV (5% of their mean size), and a 3×3×3 mesh then moved 16 voids' barriers by a mean of 0.02 eV (1% of their mean size). VASP's r²SCAN, on the same structures, differed from 23 barriers by a mean of 0.005 eV (0.5% of their mean size). The test of a top's order left 13 voids' barriers unchanged, 12 of them in metallic glasses. Three more, in trial cells of nitrides, gave no comparison, as the repeat found a lower start. No larger cell was tried.", "note": "These cells have only 0.4 to 0.9 N beside each Si, against 2.2 to 3.2 in our W–Si–N glasses with more N. So fast a quench may leave too few Si–N bonds, and the effect on these values is untested.", "the_host": {"cells": "3 periodic cells with no surface, chosen from four or five for a low energy and no strong Bragg peak, though so small a cell can be partly ordered or demixed. Learned potentials quenched them from the melt (NEP89, under 1 GPa, at about 8 and 30 K/ps; PET-MAD-S 1.6 at about 200 K/ps), with springs to keep hot anions from pairing. The learned PET-MAD-S 1.6 annealed each briefly and kept whichever of 340 or more local disturbances, swaps of unlike atoms among them, lowered it, and r²SCAN relaxed it to about zero stress. Such a glass can still settle further, and a deposited film can be more porous, less pure or crystalline.", "atoms_in_a_cell": {"N": 33, "Si": 22, "W": 55}, "in_r²SCAN_without_spin": {"density_g_cm3": 13.04, "one_cell's_rough_bulk_modulus_GPa": 250, "states_at_the_Fermi_level_per_eV_and_atom": 0.35, "mean_Bader_charges_e": {"N": -1.6, "Si": 0.22, "W": 0.87}}}, "over_the_voids": {"solution_energy_eV": {"count": 6, "r²SCAN's_range": [-0.65, 1.31], "r²SCAN's_standard_error": 0.33, "methods'_agreement_beyond_0.05_eV": {"on_each_member's_sign": {"agree": 6, "disagree": 0}, "on_each_pair's_order": {"agree": 14, "disagree": 0, "too_close_to_tell": 1}}}, "barrier_eV": {"count": 6, "r²SCAN's_range": [0.57, 2.62], "r²SCAN's_standard_error": 0.32, "methods'_agreement_beyond_0.05_eV": {"on_each_member's_sign": {"agree": 6, "disagree": 0}, "on_each_pair's_order": {"agree": 13, "disagree": 0, "too_close_to_tell": 2}}}, "top_over_the_element_eV": {"count": 6, "r²SCAN's_range": [0.85, 2.11], "r²SCAN's_standard_error": 0.19, "methods'_agreement_beyond_0.05_eV": {"on_each_member's_sign": {"agree": 6, "disagree": 0}, "on_each_pair's_order": {"agree": 14, "disagree": 1}}}}, "voids": [{"cell": 1, "solution_energy_eV": {"r²SCAN": -0.48, "PBEsol": -0.81, "RPBE": -0.47}, "barrier_eV": {"r²SCAN": 1.32, "RPBE": 1.39}, "top_over_the_element_eV": {"r²SCAN": 0.85, "PBEsol": 0.55, "RPBE": 0.92}, "end_over_start_eV": {"r²SCAN": 0.65, "PBEsol": 0.79, "RPBE": 0.73}, "log10_of_the_hop's_rate_per_s": {"100 °C": {"r²SCAN": -5.0, "PBEsol": -5.5, "RPBE": -5.9, "spread": 0.9}, "400 °C": {"r²SCAN": 3.2, "PBEsol": 2.9, "RPBE": 2.7, "spread": 0.5}}, "in_r²SCAN": {"start's_distance_from_the_void_Å": 0.9, "at_the_start": {"neighbours": {"Si": {"count": 1, "shortest_Å": 2.59, "mean_Å": 2.59}, "W": {"count": 6, "shortest_Å": 2.37, "mean_Å": 2.54}}, "charge_e": -0.95, "volume_Å³": 15.6, "moment_μB": 0.0}, "host_atoms_displaced_over_1_Å_at_the_start": {"N": 1}, "rise_in_the_cell's_pressure_on_insertion_GPa": 2.34, "estimated_change_at_a_relaxed_volume_eV": {"solution_energy": -0.09, "barrier": 0.05}, "at_the_top": {"neighbours": {"N": {"count": 1, "shortest_Å": 2.08, "mean_Å": 2.08}, "Si": {"count": 2, "shortest_Å": 2.19, "mean_Å": 2.25}, "W": {"count": 4, "shortest_Å": 2.35, "mean_Å": 2.59}}, "charge_e": -0.86, "volume_Å³": 14.3, "moment_μB": 0.0, "atoms_near": "N -0.10 -1.53 1.40; Si -0.02 1.32 1.76; Si 0.88 -0.04 -2.14; W -1.65 -0.73 -1.51; W 2.34 0.36 -0.13; W 0.24 2.68 -0.52; Si -2.65 -0.42 0.83; W 1.50 -0.57 2.42; N 2.51 -1.57 0.47; W -2.42 2.11 0.02; W -1.53 -2.84 0.63; W -1.21 1.55 -2.76; N 0.09 -3.43 -0.48; W -1.30 -1.17 3.06; W 1.29 -3.12 1.22"}, "moving_most_across_the_top": "the guest", "at_the_end": {"neighbours": {"Si": {"count": 2, "shortest_Å": 2.24, "mean_Å": 2.27}, "W": {"count": 5, "shortest_Å": 2.32, "mean_Å": 2.48}}, "charge_e": -1.42, "volume_Å³": 15.7, "moment_μB": 0.0}, "jump_Å": 2.18, "neighbours_left_behind": 4, "other_atoms_that_moved_over_1_Å": ["N 1.2"], "band": [[0.0, 0.0], [0.2, 0.26], [0.3, 0.15], [0.5, 1.25], [0.5, 0.83], [1.1, 1.19], [1.6, 1.34], [1.9, 0.92], [2.2, 0.64]], "other_bands'_tops_eV": ["1.55 (unfinished)", "1.60 (unfinished)", "1.87 (unfinished)", "1.87 (unfinished)", "2.50 (unfinished)"], "moved_with_spin": false, "rise_in_the_cell's_pressure_from_start_to_top_GPa": -0.74}}, {"cell": 1, "doubts": ["Some of these results are doubtful; see the notes after them."], "solution_energy_eV": {"r²SCAN": 0.65, "PBEsol": 0.25, "RPBE": 0.76}, "barrier_eV": {"r²SCAN": 0.89, "PBEsol": 0.84, "RPBE": 0.75}, "top_over_the_element_eV": {"r²SCAN": 1.54, "PBEsol": 1.08, "RPBE": 1.51}, "end_over_start_eV": {"r²SCAN": 0.61, "PBEsol": 0.68, "RPBE": 0.46}, "log10_of_the_hop's_rate_per_s": {"100 °C": {"r²SCAN": 0.9, "PBEsol": 1.6, "RPBE": 2.7, "spread": 1.8}, "400 °C": {"r²SCAN": 6.5, "PBEsol": 6.9, "RPBE": 7.5, "spread": 1.0}}, "host_settled_by_eV": {"r²SCAN": 1.08}, "in_r²SCAN": {"start's_distance_from_the_void_Å": 0.5, "at_the_start": {"neighbours": {"N": {"count": 2, "shortest_Å": 1.67, "mean_Å": 1.68}, "Si": {"count": 1, "shortest_Å": 2.47, "mean_Å": 2.47}, "W": {"count": 4, "shortest_Å": 2.45, "mean_Å": 2.78}}, "charge_e": 1.16, "volume_Å³": 10.3, "moment_μB": 0.0}, "host_atoms_displaced_over_1_Å_at_the_start": {"W": 1}, "rise_in_the_cell's_pressure_on_insertion_GPa": 1.0, "estimated_change_at_a_relaxed_volume_eV": {"solution_energy": 0.0, "barrier": -0.01}, "at_the_top": {"neighbours": {"N": {"count": 1, "shortest_Å": 2.07, "mean_Å": 2.07}, "Si": {"count": 1, "shortest_Å": 2.3, "mean_Å": 2.3}, "W": {"count": 5, "shortest_Å": 2.32, "mean_Å": 2.57}}, "charge_e": -0.58, "volume_Å³": 15.2, "moment_μB": 0.0}, "moving_most_across_the_top": "the guest", "at_the_end": {"neighbours": {"Si": {"count": 1, "shortest_Å": 2.22, "mean_Å": 2.22}, "W": {"count": 5, "shortest_Å": 2.4, "mean_Å": 2.52}}, "charge_e": -1.06, "volume_Å³": 16.7, "moment_μB": 0.0}, "jump_Å": 2.18, "neighbours_left_behind": 5, "other_atoms_that_moved_over_1_Å": ["Si 1.3"], "band": [[0.0, 0.0], [0.7, 0.4], [1.1, 0.05], [1.1, 0.45], [1.3, 0.73], [1.5, 0.78], [1.9, 0.87], [2.2, 0.55]], "other_bands'_tops_eV": ["1.39", "1.42", "1.47 (unfinished)", "2.25 (unfinished)", "2.31 (unfinished)"], "moved_with_spin": false, "rise_in_the_cell's_pressure_from_start_to_top_GPa": 0.6}, "notes_on_the_results": {"doubts": ["The host settled by 1.1 eV around this guest, so its cell is no longer quite the one that other guests met."]}}, {"cell": 2, "solution_energy_eV": {"r²SCAN": -0.65, "PBEsol": -1.13, "RPBE": -0.54}, "end_over_start_eV": {"PBEsol": 0.0, "RPBE": -0.06}, "log10_of_the_hop's_rate_per_s": {"100 °C": {"r²SCAN": -12.9, "PBEsol": -15.1, "RPBE": -9.9, "spread": 5.2}, "400 °C": {"r²SCAN": -1.1, "PBEsol": -2.3, "RPBE": 0.5, "spread": 2.8}}, "in_r²SCAN": {"start's_distance_from_the_void_Å": 0.3, "at_the_start": {"neighbours": {"Si": {"count": 2, "shortest_Å": 2.4, "mean_Å": 2.43}, "W": {"count": 6, "shortest_Å": 2.51, "mean_Å": 2.64}}, "charge_e": -1.06, "volume_Å³": 16.5, "moment_μB": 0.0}, "host_atoms_displaced_over_1_Å_at_the_start": {}, "rise_in_the_cell's_pressure_on_insertion_GPa": 0.25, "estimated_change_at_a_relaxed_volume_eV": {"solution_energy": 0.0, "barrier": -0.07}, "at_the_top": {"neighbours": {"Si": {"count": 2, "shortest_Å": 2.4, "mean_Å": 2.46}, "W": {"count": 6, "shortest_Å": 2.42, "mean_Å": 2.79}}, "charge_e": -1.0, "volume_Å³": 17.8, "moment_μB": 0.0}, "moving_most_across_the_top": "N, 2.9 Å from the guest", "at_the_end": {"neighbours": {"Si": {"count": 2, "shortest_Å": 2.44, "mean_Å": 2.52}, "W": {"count": 5, "shortest_Å": 2.38, "mean_Å": 2.59}}, "charge_e": -1.0, "volume_Å³": 16.9, "moment_μB": 0.0}, "jump_Å": 2.03, "neighbours_left_behind": 4, "other_atoms_that_moved_over_1_Å": ["N 1.7", "Si 1.2"], "band": [[0.0, 0.0], [0.4, 0.19], [0.8, 0.67], [1.3, 1.01], [1.8, 0.94], [1.9, 1.07], [2.0, 1.81], [2.1, 1.27], [2.1, 0.58], [2.0, 0.02], [2.0, -0.08]], "other_bands'_tops_eV": ["1.81", "1.91", "1.83 (to no well)", "1.83 (to no well)", "1.93 (unfinished)"], "moved_with_spin": false, "rise_in_the_cell's_pressure_from_start_to_top_GPa": 1.69}}, {"cell": 2, "solution_energy_eV": {"r²SCAN": 0.53, "PBEsol": 0.11, "RPBE": 0.59}, "barrier_eV": {"r²SCAN": 0.84, "PBEsol": 0.65, "RPBE": 0.7}, "top_over_the_element_eV": {"r²SCAN": 1.37, "PBEsol": 0.75, "RPBE": 1.29}, "end_over_start_eV": {"r²SCAN": 0.36, "PBEsol": 0.19, "RPBE": 0.32}, "log10_of_the_hop's_rate_per_s": {"100 °C": {"r²SCAN": 1.5, "PBEsol": 4.1, "RPBE": 3.4, "spread": 2.6}, "400 °C": {"r²SCAN": 6.8, "PBEsol": 8.3, "RPBE": 7.9, "spread": 1.5}}, "in_r²SCAN": {"start's_distance_from_the_void_Å": 2.4, "at_the_start": {"neighbours": {"W": {"count": 6, "shortest_Å": 2.34, "mean_Å": 2.53}}, "charge_e": -0.87, "volume_Å³": 16.0, "moment_μB": 0.0}, "host_atoms_displaced_over_1_Å_at_the_start": {"N": 1}, "rise_in_the_cell's_pressure_on_insertion_GPa": 1.43, "estimated_change_at_a_relaxed_volume_eV": {"solution_energy": -0.04, "barrier": 0.0}, "at_the_top": {"neighbours": {"W": {"count": 5, "shortest_Å": 2.35, "mean_Å": 2.48}}, "charge_e": -0.73, "volume_Å³": 15.2, "moment_μB": 0.0}, "moving_most_across_the_top": "W, 2.6 Å from the guest", "at_the_end": {"neighbours": {"Si": {"count": 1, "shortest_Å": 2.54, "mean_Å": 2.54}, "W": {"count": 5, "shortest_Å": 2.36, "mean_Å": 2.48}}, "charge_e": -0.67, "volume_Å³": 14.5, "moment_μB": 0.0}, "jump_Å": 1.98, "neighbours_left_behind": 2, "other_atoms_that_moved_over_1_Å": ["W 1.4"], "band": [[0.0, 0.0], [0.5, 0.18], [1.1, 0.55], [1.7, 0.82], [1.9, 0.91], [2.0, 0.89], [2.0, 0.62], [2.0, 0.36]], "other_bands'_tops_eV": ["1.31", "1.46", "1.31 (unfinished)", "2.06 (unfinished)", "2.22 (unfinished)"], "moved_with_spin": false, "rise_in_the_cell's_pressure_from_start_to_top_GPa": -0.03}}, {"cell": 3, "solution_energy_eV": {"r²SCAN": 1.31, "PBEsol": 0.85, "RPBE": 1.33}, "barrier_eV": {"r²SCAN": 0.57, "PBEsol": 0.6, "RPBE": 0.56}, "top_over_the_element_eV": {"r²SCAN": 1.88, "PBEsol": 1.45, "RPBE": 1.89}, "end_over_start_eV": {"r²SCAN": -1.07, "PBEsol": -1.0, "RPBE": -0.92}, "log10_of_the_hop's_rate_per_s": {"100 °C": {"r²SCAN": 5.1, "PBEsol": 4.8, "RPBE": 5.3, "spread": 0.5}, "400 °C": {"r²SCAN": 8.8, "PBEsol": 8.7, "RPBE": 9.0, "spread": 0.3}}, "in_r²SCAN": {"start's_distance_from_the_void_Å": 1.2, "at_the_start": {"neighbours": {"Si": {"count": 1, "shortest_Å": 2.28, "mean_Å": 2.28}, "W": {"count": 5, "shortest_Å": 2.36, "mean_Å": 2.56}}, "charge_e": -1.08, "volume_Å³": 15.9, "moment_μB": 0.0}, "host_atoms_displaced_over_1_Å_at_the_start": {"Si": 1}, "rise_in_the_cell's_pressure_on_insertion_GPa": 1.21, "estimated_change_at_a_relaxed_volume_eV": {"solution_energy": -0.04, "barrier": 0.01}, "at_the_top": {"neighbours": {"Si": {"count": 1, "shortest_Å": 2.24, "mean_Å": 2.24}, "W": {"count": 6, "shortest_Å": 2.37, "mean_Å": 2.64}}, "charge_e": -1.08, "volume_Å³": 15.7, "moment_μB": 0.0, "atoms_near": "Si -0.45 -2.12 0.55; W 0.35 0.95 -2.14; W -2.37 0.49 -0.50; W 1.14 -1.06 2.00; Si -0.80 2.55 -0.49; N 2.12 -1.72 0.40; W -1.12 -1.75 -1.85; W 2.06 -1.09 -1.59; W -1.45 0.39 2.40; Si 0.60 2.19 1.71; N 0.63 0.79 2.74; N -1.52 0.25 -2.51; N 2.86 0.85 -0.80; W 1.88 2.65 -0.35; N -2.90 1.40 1.42; N 0.98 -2.69 -2.12"}, "moving_most_across_the_top": "Si, 2.2 Å from the guest", "at_the_end": {"neighbours": {"W": {"count": 6, "shortest_Å": 2.41, "mean_Å": 2.56}}, "charge_e": -0.68, "volume_Å³": 15.1, "moment_μB": 0.0}, "jump_Å": 2.27, "neighbours_left_behind": 4, "other_atoms_that_moved_over_1_Å": ["N 2.3", "Si 1.4"], "band": [[0.0, 0.0], [0.0, 0.34], [0.1, 0.21], [0.2, 0.11], [0.4, 0.51], [0.7, 0.11], [1.0, 0.01], [1.4, -0.14], [1.9, -0.77], [2.3, -1.06]], "other_bands'_tops_eV": ["0.69", "1.22 (unfinished)", "1.24 (unfinished)", "1.61 (unfinished)"], "moved_with_spin": false, "rise_in_the_cell's_pressure_from_start_to_top_GPa": -0.28}}, {"cell": 3, "took_the_site_of_a_host_atom": "W", "solution_energy_eV": {"r²SCAN": -0.51, "PBEsol": -0.52, "RPBE": -0.39}, "barrier_eV": {"r²SCAN": 2.62, "PBEsol": 2.36, "RPBE": 2.47}, "top_over_the_element_eV": {"r²SCAN": 2.11, "PBEsol": 1.84, "RPBE": 2.08}, "end_over_start_eV": {"r²SCAN": 1.89, "RPBE": 1.87}, "log10_of_the_hop's_rate_per_s": {"100 °C": {"r²SCAN": -22.5, "PBEsol": -19.0, "RPBE": -20.5, "spread": 3.5}, "400 °C": {"r²SCAN": -6.5, "PBEsol": -4.5, "RPBE": -5.3, "spread": 2.0}}, "in_r²SCAN": {"start's_distance_from_the_void_Å": 1.9, "at_the_start": {"neighbours": {"Si": {"count": 1, "shortest_Å": 2.45, "mean_Å": 2.45}, "W": {"count": 6, "shortest_Å": 2.38, "mean_Å": 2.55}}, "charge_e": -0.93, "volume_Å³": 15.7, "moment_μB": 0.0}, "host_atoms_displaced_over_1_Å_at_the_start": {"N": 4, "W": 3}, "rise_in_the_cell's_pressure_on_insertion_GPa": 2.78, "estimated_change_at_a_relaxed_volume_eV": {"solution_energy": -0.16, "barrier": 0.02}, "at_the_top": {"neighbours": {"W": {"count": 5, "shortest_Å": 2.2, "mean_Å": 2.5}}, "charge_e": -0.67, "volume_Å³": 14.8, "moment_μB": 0.0}, "moving_most_across_the_top": "the guest", "at_the_end": {"neighbours": {"Si": {"count": 1, "shortest_Å": 2.36, "mean_Å": 2.36}, "W": {"count": 5, "shortest_Å": 2.34, "mean_Å": 2.46}}, "charge_e": -1.05, "volume_Å³": 15.6, "moment_μB": 0.0}, "jump_Å": 3.21, "neighbours_left_behind": 6, "other_atoms_that_moved_over_1_Å": [], "band": [[0.0, 0.0], [0.1, 0.06], [0.5, 0.19], [1.2, 0.5], [1.7, 0.4], [1.9, 0.61], [2.3, 1.79], [2.8, 2.53], [3.2, 2.17], [3.3, 2.02], [3.2, 1.82]], "other_bands'_tops_eV": ["2.33 (to no well)", "3.09 (unfinished)", "3.58 (unfinished)", "4.11 (unfinished)"], "proposed_paths_that_gave_no_band": 1, "moved_with_spin": false, "rise_in_the_cell's_pressure_from_start_to_top_GPa": -0.2}}], "run_times": ["a search for paths on the learned potential PET-MAD-S 1.6 (111 atoms): 3,386 s on 16 vCPUs (Intel Xeon).", "r²SCAN relaxations and elastic bands in our DFT code, for a guest in a void, 15 runs (111 atoms): 38 to 157 s each on one H100.", "searches for saddles and their ends with a learned potential, and not DFT, 7 runs (111 atoms): 38 to 122 s each on one shared H100.", "searches for lower electronic states, and single points in r²SCAN, PBEsol and RPBE, in our DFT code, 7 runs (110 to 111 atoms): 28 to 89 s each on one H100.", "a search for paths on the learned potential PET-MAD-S 1.6 (111 atoms): 1,701 s on 4 vCPUs (Intel Xeon).", "r²SCAN relaxation of an element's crystal in our DFT code (4 atoms): 27 s on 8 vCPUs (AMD EPYC).", "PBEsol relaxation of an element's crystal in our DFT code (4 atoms): 21 s on 8 vCPUs (AMD EPYC).", "RPBE relaxation of an element's crystal in our DFT code (4 atoms): 36 s on 8 vCPUs (AMD EPYC).", "searches for lower electronic states, and single points in r²SCAN, PBEsol and RPBE, in our DFT code, 3 runs (110 atoms): 29 to 40 s each on one H200."]}